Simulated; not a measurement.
{"formula": "Cs3B6H12S4Br", "space_group": "P6_3mc", "property": "lattice thermal conductivity", "of": {"temperature_K": 300}, "method": {"name": "the phonons' Boltzmann equation with three-phonon, four-phonon and isotope scattering, and wave-like tunnelling between branches, on forces from r²SCAN", "program": "The DFT code, and phono3py 4.13, with our own scripts for the force constants, the four-phonon rates and the isotopes' scattering", "known_error": "In our test of r²SCAN near 300 K on 44 crystals that are bonded in three dimensions, it lay typically 13% above single crystals' measured values and 50% above polycrystals', and one in ten was off by a factor of 2. None of those was a metal or a magnet, or held hydrogen. Our first tests had four-phonon rates from the quartic constants alone. With this record's method, on r²SCAN's or r²SCAN+rVV10's forces from the DFT code, 68 crystals' conductivities near 300 K lay a median of 12% above their measured values, and missed them by a factor of 1.3 on average. Most of those have no molecular ion."}, "notes": ["The crystal is taken as perfectly ordered, and any mixing of its elements on one kind of site, as in a solid solution, would usually lower the conductivity, and greatly if their masses differ widely.", "The conductivity is a mean over directions, for the perfect lattice as it is at 0 K, whether or not that survives to this temperature.", "The force constants were fitted to the forces in 28 randomly displaced supercells, with Born charges found by perturbation theory with r²SCAN.", "The strongest bonds set the cubic forces' share, which says little of a loosely held atom.", "The carriers' medians are weighted by the heat that each mode carries, and that of the free path needn't be the product of the other two. These medians follow whichever modes still carry the heat, so more scattering can raise them.", "Branches are counted from the lowest at each wavevector.", "The phonons' mesh has 125 wavevectors, and a listed mode's share of the heat is that of all its equivalent wavevectors together. The modes nearest Γ also stand for the longer waves that the mesh misses, so their shares, and those of the lowest frequencies, depend on the mesh.", "Tunnelling between branches is in the conductivity, and is left out of the shares of the heat and of the medians.", "Hydrogen's zero-point motion is large, and its effect on the force constants is left out. In our test, r²SCAN gave LiH 1.5 times its measured conductivity, and NaH 3 times a pressed pellet's.", "Wavevectors q are in the reciprocal axes of the conventional cell.", "The remaining notes are on the crystal's structure and ground state.", "The gap in r²SCAN is typically 20 to 30% too narrow, by our tests."], "caution": "Some of these results are doubtful; see the notes after them.", "values": {"conductivity_W_per_m_K": 0.37, "conductivity_by_axis_W_per_m_K": {"a": 0.33, "b": 0.33, "c": 0.46}, "isotopically_pure_conductivity_W_per_m_K": 0.38, "conductivity_in_100_nm_grains_W_per_m_K": 0.34, "conductivity_by_axis_within_one_100_nm_grain_W_per_m_K": {"a": 0.3, "b": 0.3, "c": 0.42}, "frequency_below_which_heat_is_carried_in_100_nm_grains_cm-1": {"50%": 27, "90%": 66}, "percent_of_heat_by_the_lowest_three_branches_in_100_nm_grains": 67, "lattice_thermal_diffusivity_mm2_per_s": 0.28, "isochoric_heat_capacity_MJ_per_m3_K": 1.33, "heat_carriers": {"median_free_path_nm": null, "median_speed_km_per_s": 1.5, "median_lifetime_ps": null, "percent_of_heat_capacity_that_carries_half_the_heat": null}, "frequency_below_which_heat_is_carried_cm-1": {"50%": 26, "90%": 62}, "percent_of_heat_by_frequency_cm-1": {"0 to 20": 25, "20 to 30": 30, "30 to 40": 21, "40 to 50": 8, "50 to 60": 6, "60 to 70": 3, "70 to 80": 3, "80 to 90": 3, "over 90": 3}, "percent_of_heat_by_branch": {"1": 22, "2": 23, "3": 26, "4": 3, "5": 2, "6": 2, "7 to 156": 23}, "modes_that_carry_the_most_heat": [{"branch": 3, "at": "q = (1/5, 0, 0)", "equivalent_wavevectors": 6, "frequency_cm-1": 20, "speed_km_per_s": 2.5, "lifetime_ps": null, "percent_of_heat": null}, {"branch": 3, "at": "q = (1/5, 0, 1/5)", "equivalent_wavevectors": 12, "frequency_cm-1": 30, "speed_km_per_s": 2.4, "lifetime_ps": null, "percent_of_heat": null}, {"branch": 1, "at": "q = (1/5, 0, 0)", "equivalent_wavevectors": 6, "frequency_cm-1": 12, "speed_km_per_s": 1.6, "lifetime_ps": null, "percent_of_heat": null}, {"branch": 2, "at": "q = (1/5, 0, 1/5)", "equivalent_wavevectors": 12, "frequency_cm-1": 18, "speed_km_per_s": 1.5, "lifetime_ps": null, "percent_of_heat": null}, {"branch": 1, "at": "q = (1/5, 0, 1/5)", "equivalent_wavevectors": 12, "frequency_cm-1": 18, "speed_km_per_s": 1.5, "lifetime_ps": null, "percent_of_heat": null}, {"branch": 2, "at": "q = (1/5, 0, 0)", "equivalent_wavevectors": 6, "frequency_cm-1": 13, "speed_km_per_s": 1.7, "lifetime_ps": null, "percent_of_heat": null}, {"branch": 3, "at": "q = (0, 0, 1/5)", "equivalent_wavevectors": 2, "frequency_cm-1": 24, "speed_km_per_s": 2.9, "lifetime_ps": null, "percent_of_heat": null}, {"branch": 1, "at": "q = (1/5, 1/5, 1/5)", "equivalent_wavevectors": 12, "frequency_cm-1": 24, "speed_km_per_s": 1.4, "lifetime_ps": null, "percent_of_heat": null}], "heat_capacity_weighted_anharmonic_linewidth_percent_of_frequency": 2.2, "cubic_forces_at_classical_thermal_displacements_percent_of_harmonic": 16, "four_phonon_percent_of_heat_carrying_phonons_scattering": 11, "tunnelling_percent_of_conductivity": 24}, "structure": {"cell": {"a": 10.479, "c": 8.735}, "sites": [["Cs", "6c", 0.159, 0.841, 0], ["B", "6c", 0.2349, 0.7651, 0.3727], ["B", "6c", 0.432, 0.568, 0.662], ["H", "6c", 0.4297, 0.5703, 0.8003], ["H", "6c", 0.4939, 0.5061, 0.6113], ["H", "12d", 0.1089, 0.4107, 0.329], ["S", "2b", "1/3", "2/3", 0.2904], ["S", "6c", 0.2311, 0.7689, 0.5925], ["Br", "2a", 0, 0, 0.2528]], "relaxed_in": "r²SCAN", "starting_structure": "a calculated one from the Materials Project"}, "ground_state": {"method": "r²SCAN", "program": "dft", "energy_above_hull_meV_per_atom": 0, "magnetic_order": "none"}, "notes_on_the_results": {"notes": ["The isotopes' scattering is by Tamura's formula, with each atom's density of modes from our own sum over 6,410 wavevectors, in place of phono3py's widths.", "The four-phonon rates are our own sum of the golden rule. Beside the quartic constants, their amplitude has the cubic ones in second order, which cancel much of the quartic term where stiff bonds swing.", "Resonances, which the three-phonon rates already count, are subtracted from the four-phonon ones, and a rate that then falls below zero is set to zero.", "The tunnelling is calculated without the isotopes' widths, since Tamura's formula overstates those in this crystal's very narrow bands.", "In a piezoelectric crystal single modes' lifetimes are sensitive to the dynamical quadrupoles, which are left out. So the listed modes have no lifetimes or shares of the heat, and only the speed is given for the carriers.", "The conductivity would be 11% higher without four-phonon scattering, and 1% higher in the relaxation-time approximation.", "Our own correction for the longest sound waves, which phono3py's mesh samples poorly, gives 15% of the conductivity.", "The grains' walls are taken to scatter every phonon. The conductivity in grains includes 0.09 W/(m K) of tunnelling, which was calculated again with the walls' scattering added to the modes' widths. The values by axis within one grain include tunnelling.", "Tunnelling isn't calculated again for the mean values without four-phonon scattering and with one isotope of each element, but is held at 0.09 W/(m K).", "By the fitted force constants, the lowest optical mode at Γ is 40 cm⁻¹, moving the atoms mostly perpendicular to c, with 100% of its kinetic energy on Cs; and the lowest mode of the waves that double the cell, at M, is 25 cm⁻¹, moving the atoms mostly perpendicular to c, with 70% of its kinetic energy on Cs and 19% on Br. Under 40 cm⁻¹ the fit can be off by tens of cm⁻¹, and can hide a weak instability. A mode can be low because its atoms are heavy, so these shares needn't show which atom is held most loosely.", "A separate calculation of its harmonic spectrum, by frozen waves, found no imaginary mode at its own wavevectors."]}, "run_times": {"this_property": ["Drawing of randomly displaced supercells: 3 s on 4 vCPUs (AMD EPYC).", "r²SCAN single point, 32 runs: from 10 s (208 atoms, 1 k-point) to 27 s (260 atoms, 2 k-points) on 16 vCPUs, summing to 9.4 min.", "r²SCAN DFPT permittivity and Born charges with their ground state (52 atoms, 3×3×3 k-mesh, further k-points of its own for the field's response): 35 s on 16 vCPUs (AMD EPYC).", "phono3py and our own script, phonon Boltzmann transport with three-phonon scattering and randomly sampled four-phonon processes, after a fit of force constants to given forces (52 atoms, 125 three-phonon q-points): 42 min on 16 vCPUs (AMD EPYC).", "Together these used 14 vCPU-hours."]}}